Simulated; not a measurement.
{"formula": "Sn3O4", "space_group": "P2_1/c", "property": "one free layer's structure and bands, and the energy to peel it off the crystal", "method": {"name": "r²SCAN+rVV10, with HSE06 for the gap that is marked so", "program": "dft", "known_error": "In our tests its exfoliation energies lay within the wide scatter of measurements for three crystals and 35% under the one measurement for a fourth, the gaps of 11 monolayers were on average a fifth narrower than tunnelling spectra give on a substrate (which itself narrows them), and the ionisation energies of three dichalcogenides were within 0.15 eV of the usual values on a substrate, so that with the narrow gaps their affinities came out 0.4 to 0.6 eV too large, while wide-gap BN's ionisation energy was 1.5 eV too small. Those tests were all without HSE06."}, "notes": ["The layer's other figures leave out spin–orbit coupling.", "The layer was relaxed with about 14 Å of vacuum between its images, keeping its symmetry, and wasn't tested for distortions or unstable vibrations. Its cell is converged to about 0.3% by its stress, with any steps made between relaxations in fixed cells.", "The space group and the ground state are the bulk crystal's, as are the sizes of the errors in the later notes, though their warnings about the method hold for the layer too.", "The remaining notes are on the crystal's structure and ground state.", "The gap in r²SCAN+rVV10 is typically 20 to 30% too narrow, by our tests."], "caution": "Some of these results are doubtful; see the notes after them.", "values": {"exfoliation_energy_meV_per_Å2": 25.4, "exfoliation_energy_meV_per_atom": 51, "layer_band_gap_eV": 3.19, "layer_gap_is_direct": true, "layer_valence_top_at": "Γ", "layer_conduction_bottom_at": "Γ", "layer_band_gap_hse06_eV": 3.68, "layer_band_gap_with_spin_orbit_eV": 3.17, "layer_ionisation_energy_eV": 5.62, "layer_electron_affinity_eV": 2.43, "layer_magnetic_order": "none", "layer_thickness_between_outermost_nuclei_Å": 5.29, "layer_strain_when_freed_percent": {"least": 0.0, "greatest": 0.2}, "layer_spacing_in_the_crystal_Å": 8.11, "shortest_contact_between_layers_Å": 3.72}, "structure": {"free_layer": {"layer_group_in_its_standard_setting": "p2_1/b11", "cell": {"a": 4.851, "b": 5.753, "gamma": 90.0}, "columns": ["element", "x", "y", "height_Å"], "atoms": [["Sn", 0.5028, 0.8296, -2.645], ["Sn", 0.999, 0.3296, -2.645], ["Sn", 0.0009, 0.0, 0.0], ["Sn", 0.5009, 0.5, 0.0], ["Sn", 0.0028, 0.6704, 2.645], ["Sn", 0.499, 0.1704, 2.645], ["O", 0.1804, 0.0239, -1.868], ["O", 0.3214, 0.5239, -1.868], ["O", 0.6987, 0.7868, -0.79], ["O", 0.803, 0.2868, -0.79], ["O", 0.1988, 0.7132, 0.79], ["O", 0.303, 0.2132, 0.79], ["O", 0.6804, 0.4761, 1.868], ["O", 0.8214, 0.9761, 1.868]], "relaxed_in": "r²SCAN+rVV10"}, "bulk_crystal": {"cell": {"a": 8.142, "b": 4.843, "c": 5.751, "beta": 94.85}, "sites": [["Sn", "2a", 0, 0, 0], ["Sn", "4e", 0.3263, 0.0018, 0.7091], ["O", "4e", 0.0966, 0.1976, 0.7246], ["O", "4e", 0.2313, 0.6803, 0.5027]], "relaxed_in": "r²SCAN+rVV10", "starting_structure": "a calculated one from the Materials Cloud three-dimensional crystals database, as copied in the data set Massive Atomic Diversity"}}, "ground_state": {"method": "r²SCAN+rVV10", "program": "dft", "energy_above_hull_meV_per_atom": 25, "magnetic_order": "none"}, "notes_on_the_results": {"notes": ["Where the edges lie is less sure than the gap, since other valleys may come close.", "In HSE06, by the DFT code, at the same positions and without spin–orbit coupling, the layer's gap is 3.68 eV, direct or nearly so. The crystal's gap in HSE06 is 2.49 eV.", "In the DFT code's r²SCAN+rVV10, the layer's gap is 3.17 eV with spin–orbit coupling and 3.19 eV without.", "The shortest contact between the crystal's layers is Sn–Sn, which may be partly a chemical bond, unlike those in the van der Waals crystals of our tests."]}, "run_times": {"this_property": ["r²SCAN+rVV10 single point, 9 runs (14 atoms): from 9 s (80 k-points) to 28 s (20 k-points, cell with vacuum) on 4 vCPUs (AMD EPYC), summing to 2.9 min.", "r²SCAN+rVV10 single point (14 atoms, 80 k-points): 4 s on 16 vCPUs (AMD EPYC).", "r²SCAN+rVV10 relaxation in a fixed cell, 4 runs (14 atoms, 20 k-points, cell with vacuum): from 38 s to 52 s (both of those: 4 steps) on 16 vCPUs (AMD EPYC), summing to 3.0 min.", "r²SCAN+rVV10 single point with band energies, 4 runs (14 atoms, cell with vacuum): from 18 s (16 k-points, bands at 20 k-points) to 28 s (16 k-points, bands at 72 k-points) on 16 vCPUs, summing to 86 s.", "HSE06 single point with band energies, 2 runs (14 atoms): 1.7 min (12 k-points, bands at 3 k-points, cell with vacuum) and 1.9 min (48 k-points, bands at 5 k-points) on 16 vCPUs.", "r²SCAN+rVV10+SOC single point with band energies (14 atoms, 12 k-points, bands at 11 k-points, cell with vacuum): 46 s on 16 vCPUs (AMD EPYC).", "Together these used 2.5 vCPU-hours."]}}